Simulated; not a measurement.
{"material": "amorphous Si₇₄Ti₁₅B₁₁ oxide", "family": "silicate glasses and oxynitrides", "design": {"base": "Si", "second": "Ti", "second_percent": 15, "third": "B", "third_percent": 11, "fourth": null, "fourth_percent": 0, "nitrogen": 0}, "nominal_atomic_percent": {"B": 3.74, "O": 66.04, "Si": 25.13, "Ti": 5.09}, "method": "One cell of this glass, which learned potentials quenched from the melt and DFT then relaxed. One cell's values scatter about the glass's. Springs kept the hot anions from pairing. So fast a quench leaves more disorder than a real glass has, and the composition may really crystallise or unmix. VASP then calculated the cells in r²SCAN+rVV10 at one k-point, without spin. A cell counts as relaxed if no force is over 0.15 eV/Å. A learned potential proposes how the ions follow a strain or a field, and directions in which it slides are pinned. That can leave one cell's modulus a fifth too high. The moduli are Voigt's averages, an upper bound. Neighbours are counted within 1.32 times the cation's usual distance to its three nearest anions, and their means are over the cations. The mean bond length averages each kind of bond's median. The formation energy is from the elements' crystals and molecules, whose runs had their own cutoff and k-meshes, with no correction. The electrons' responses are plain r²SCAN's. The spectrum is of independent electrons on a finer mesh, with the empty bands raised by HSE06's shift. Tauc's line is fitted where α is 30,000 to 200,000 per cm, and no gap is given where it ends well below the cells' lowest transitions. The index is at 633 nm, from ε∞ in a finite field, with that spectrum's dispersion.", "check_against_measurements": {"summary": "Against measurements on dense films and bulk glasses of oxides and oxynitrides, this method's mean error, and its root-mean-square error in a change, were: density 1% low and 5% (45 cases); Young's modulus 18% low and 21% (29 cases); index 1% high and 3% (34 cases); dielectric constant κ 3% low and 37% (76 cases); Tauc gap 13% low and 23% (31 cases, and 1 with no value). Over amorphous materials of all sorts, they were 1% high and 2% for 50 bond lengths, and 1% high and 13% for 53 coordination numbers. No formation energy or thermal conductivity was compared.", "properties": {"density": {"bar": "met", "least_change_taken_as_resolved": "12%"}, "Young's modulus": {"bar": "missed, with an error in a change of 21% (23% among films), against a bar of 11% and 64% for predicting no change", "least_change_taken_as_resolved": "26%"}, "refractive index": {"bar": "missed, with an error in a change of 4.1% among films, against a bar of 3.5% and 19% for predicting no change", "least_change_taken_as_resolved": "7%"}, "dielectric constant κ": {"bar": "missed, with an error in a change of 37% (45% among films), against a bar of 15% and 90% for predicting no change", "least_change_taken_as_resolved": "57%"}, "Tauc gap": {"bar": "missed, with an error in a change of 23%, against a bar of 9% and 39% for predicting no change", "least_change_taken_as_resolved": "26%"}, "mean bond length": {"bar": "missed, with an error in a change of 2.7% among films, against a bar of 2% and 22% for predicting no change", "least_change_taken_as_resolved": "4%"}, "mean coordination number": {"bar": "missed, with an error in a change of 13% (15% among films), against a bar of 10% and 69% for predicting no change", "least_change_taken_as_resolved": "17%"}}}, "atoms_in_the_cell": {"B": 2, "O": 67, "Si": 26, "Ti": 6}, "density_g_per_cm3": 2.267, "youngs_modulus_gpa": 47.235, "mean_coordination": 4.029, "mean_bond_length_angstrom": 1.648, "formation_energy_ev_per_atom": -2.991, "bulk_modulus_gpa": 23.797, "shear_modulus_gpa": 20.2, "failures": [], "structure_from_the_learned_potential": {"cubic_cell_side_angstrom": 11.579, "positions_angstrom": {"B": [[1.312, 3.62, 10.143], [11.339, 0.2, 4.301]], "O": [[3.353, 4.969, 5.552], [8.954, 7.324, 6.201], [5.931, 3.48, 2.111], [10.163, 3.248, 4.626], [8.287, 9.674, 0.792], [2.592, 8.578, 2.267], [4.781, 5.977, 9.587], [2.878, 10.106, 10.166], [7.334, 0.318, 5.233], [7.805, 10.062, 9.329], [10.351, 1.733, 11.396], [5.067, 2.982, 9.058], [2.514, 3.083, 9.774], [8.079, 4.96, 2.433], [4.053, 10.898, 0.678], [7.144, 7.861, 8.087], [0.515, 0.254, 9.266], [5.718, 5.922, 4.691], [4.769, 8.086, 3.562], [1.808, 0.601, 0.066], [6.33, 5.434, 0.473], [0.263, 9.176, 9.255], [10.107, 4.411, 7.095], [8.681, 11.217, 2.877], [10.781, 2.159, 7.063], [5.753, 1.688, 6.811], [3.15, 7.867, 8.862], [4.481, 2.972, 0.04], [0.56, 10.674, 4.231], [1.048, 3.968, 6.637], [8.194, 9.831, 6.718], [6.555, 8.283, 5.499], [10.212, 0.151, 5.1], [9.69, 6.599, 3.739], [3.933, 0.896, 10.119], [9.584, 2.313, 2.255], [6.272, 10.894, 1.976], [8.161, 2.662, 6.224], [9.248, 9.102, 4.359], [0.952, 8.043, 11.508], [11.422, 7.989, 5.317], [1.305, 6.139, 1.955], [0.06, 1.289, 3.569], [4.008, 10.583, 3.288], [3.399, 2.882, 7.069], [2.667, 8.962, 4.905], [5.595, 4.288, 6.781], [7.31, 7.895, 10.75], [5.333, 9.188, 9.526], [4.665, 6.709, 7.004], [8.908, 7.113, 1.212], [0.287, 3.681, 9.202], [7.912, 0.621, 7.811], [7.214, 7.365, 3.108], [3.989, 7.972, 11.398], [8.064, 3.319, 0.403], [10.092, 10.758, 8.158], [4.526, 1.347, 2.234], [3.154, 3.564, 2.209], [8.078, 0.748, 0.632], [0.896, 10.292, 7.011], [2.722, 5.329, 8.063], [9.93, 8.275, 10.783], [3.322, 5.684, 0.556], [1.09, 4.007, 11.421], [11.21, 10.415, 11.493], [0.283, 3.646, 2.555]], "Si": [[3.493, 9.07, 3.519], [9.707, 3.085, 6.164], [3.134, 11.441, 11.061], [3.817, 6.48, 8.366], [8.502, 6.497, 2.642], [8.606, 8.251, 0.125], [3.825, 8.82, 9.991], [11.424, 3.57, 7.657], [4.498, 2.856, 1.674], [3.982, 2.511, 10.159], [6.067, 7.433, 4.215], [10.801, 2.661, 3.26], [8.515, 10.746, 8.052], [9.88, 7.72, 4.902], [7.706, 8.257, 6.627], [7.11, 4.276, 1.325], [7.818, 11.02, 1.538], [11.401, 8.94, 10.789], [9.045, 2.055, 0.752], [4.979, 2.936, 7.442], [6.877, 8.736, 9.428], [0.087, 10.53, 8.379], [7.284, 1.321, 6.482], [4.856, 5.471, 5.955], [4.733, 11.35, 2.069], [2.59, 4.268, 6.814]], "Ti": [[1.622, 4.381, 1.576], [0.095, 0.498, 11.009], [0.993, 9.409, 5.423], [2.233, 7.347, 1.006], [4.825, 6.203, 11.37], [8.726, 10.841, 4.614]]}}, "structure_relaxed_by_dft": {"cubic_cell_side_angstrom": 11.564, "positions_angstrom": {"B": [[1.296, 3.608, 10.131], [11.303, 0.147, 4.275]], "O": [[3.32, 5.002, 5.531], [8.945, 7.289, 6.195], [5.926, 3.488, 2.101], [10.169, 3.227, 4.618], [8.273, 9.661, 0.795], [2.582, 8.549, 2.281], [4.752, 5.973, 9.585], [2.858, 10.09, 10.187], [7.296, 0.269, 5.214], [7.787, 10.06, 9.317], [10.344, 1.731, 11.374], [5.037, 2.987, 9.029], [2.491, 3.06, 9.75], [8.085, 4.953, 2.415], [4.103, 10.871, 0.674], [7.128, 7.861, 8.074], [0.571, 0.266, 9.277], [5.702, 5.945, 4.687], [4.795, 8.111, 3.529], [1.841, 0.622, 0.115], [6.324, 5.45, 0.473], [0.282, 9.169, 9.214], [10.055, 4.401, 7.076], [8.736, 11.19, 2.87], [10.75, 2.152, 7.064], [5.724, 1.687, 6.785], [3.119, 7.862, 8.869], [4.449, 2.988, 0.037], [0.528, 10.591, 4.185], [1.012, 3.99, 6.627], [8.246, 9.809, 6.72], [6.569, 8.304, 5.485], [10.194, 0.11, 5.112], [9.709, 6.57, 3.737], [3.931, 0.891, 10.107], [9.554, 2.32, 2.241], [6.291, 10.885, 2.039], [8.135, 2.632, 6.165], [9.246, 9.063, 4.354], [0.964, 8.005, 11.464], [11.426, 7.96, 5.341], [1.281, 6.12, 1.979], [0.024, 1.239, 3.534], [3.984, 10.583, 3.289], [3.367, 2.889, 7.032], [2.687, 8.929, 4.924], [5.56, 4.294, 6.759], [7.313, 7.888, 10.736], [5.317, 9.173, 9.528], [4.639, 6.726, 6.998], [8.934, 7.114, 1.212], [0.268, 3.686, 9.192], [7.888, 0.622, 7.778], [7.234, 7.354, 3.107], [3.981, 7.953, 11.403], [8.047, 3.32, 0.375], [10.089, 10.8, 8.213], [4.527, 1.351, 2.216], [3.153, 3.578, 2.234], [8.062, 0.746, 0.638], [0.877, 10.324, 6.975], [2.703, 5.326, 8.049], [9.928, 8.287, 10.754], [3.281, 5.68, 0.563], [1.1, 3.999, 11.417], [11.258, 10.403, 11.47], [0.288, 3.614, 2.555]], "Si": [[3.491, 9.061, 3.523], [9.679, 3.067, 6.147], [3.149, 11.427, 11.07], [3.791, 6.48, 8.36], [8.52, 6.485, 2.635], [8.61, 8.244, 0.12], [3.809, 8.807, 10.0], [11.38, 3.574, 7.649], [4.488, 2.866, 1.673], [3.964, 2.507, 10.139], [6.077, 7.447, 4.204], [10.778, 2.633, 3.247], [8.519, 10.748, 8.052], [9.886, 7.688, 4.905], [7.714, 8.248, 6.621], [7.105, 4.279, 1.309], [7.827, 11.004, 1.555], [11.41, 8.928, 10.751], [9.03, 2.055, 0.733], [4.947, 2.936, 7.412], [6.864, 8.73, 9.42], [0.106, 10.547, 8.372], [7.249, 1.302, 6.445], [4.83, 5.489, 5.944], [4.745, 11.336, 2.08], [2.558, 4.279, 6.786]], "Ti": [[1.614, 4.369, 1.585], [0.137, 0.514, 11.016], [1.003, 9.387, 5.422], [2.213, 7.317, 1.022], [4.797, 6.188, 11.366], [8.708, 10.798, 4.609]]}}, "run_times": ["melt and quench on the learned potential PET-MAD-S 1.6 (with VASP's single points, to correct its pressure), 6 runs (100 to 101 atoms): 5,429 to 6,992 s each on 4 vCPUs (AMD EPYC).", "r²SCAN+rVV10 relaxation in VASP, 6 runs (100 to 101 atoms): 434 to 1,017 s each on 16 vCPUs (AMD EPYC, Intel Xeon).", "r²SCAN response to a field in VASP, 4 runs (100 atoms): 1,118 to 1,840 s each on 16 vCPUs (AMD EPYC, Intel Xeon).", "r²SCAN response to a field in VASP (again, by damped steps, as the Born charges had missed their sum rule), 2 runs (100 atoms): 2,471 to 2,937 s each on 16 vCPUs (AMD EPYC).", "r²SCAN+rVV10 force constants in VASP, 4 runs (100 atoms): 482 to 1,078 s each on 16 vCPUs (AMD EPYC, Intel Xeon).", "r²SCAN+rVV10 elastic constants in VASP, 6 runs (100 to 101 atoms): 1,138 to 1,689 s each on 16 vCPUs (AMD EPYC, Intel Xeon).", "HSE06 levels in VASP, 4 runs (100 atoms): 153 to 273 s each on 16 vCPUs (AMD EPYC, Intel Xeon).", "r²SCAN optical spectrum in VASP, 4 runs (100 atoms): 602 to 825 s each on 16 vCPUs (AMD EPYC)."]}